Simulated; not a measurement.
{"fragment": "CH3Cl", "formula": "CH3Cl", "face": "ZrSi₂(021)", "about": "Part of a network of reactions for the thermal atomic layer deposition of ZrSi2 on itself. The slab was cut from the crystal at rev-vdW-DF2's lattice (a = 3.698, b = 14.789, c = 3.674 Å), and is 8.9 Å thick, with its lowest 56% of atoms held and Si outermost. In rev-vdW-DF2 it had the lowest surface energy, by only 2.8%, of 36 endings of 9 low-index faces that aren't polar, each in its smallest cell, at chemical potentials midway between those of the film's equilibria with its two neighbouring solids. In rev-vdW-DF2's tests of this slab with Cl, CO and an adatom, a finer k-mesh than the energies' moved an energy of adsorption by up to 0.02 eV (1.3%), a wider cell (where the site was the same) by 0.03 eV (2.3%), and more held layers by 0.10 eV (7.1%), where the percentages are of those energies' mean size. By rev-vdW-DF2's static energies this ending would take up more Si even at the film's Si-poor limit, so a lone fragment here binds to a face that would probably be partly covered.", "method": "Plane-wave PAW DFT. rev-vdW-DF2 made the structures and vibrations, from starts that learned potentials proposed, and r²SCAN+rVV10, optB88-vdW and RPBE are single points on those structures. optB88-vdW is close kin to rev-vdW-DF2, so their agreement shows little, and RPBE has no dispersion, so it binds large fragments too weakly. A star marks what is adsorbed. Each fragment is alone in its cell on a clean face, where a film that grows is crowded and rough. Energies are electronic, with no zero-point energy unless they say so. The slab is Zr18Si36, with its lowest 30 atoms held, in a cell of 0.92 nm² by 25 Å, with a dipole correction. Its k-mesh is 2×2 shifted for structures and 3×3 for energies, which are extrapolated from a Gaussian smearing of 0.2 eV. Each energy had a search for lower electronic states. rev-vdW-DF2's also tested for a magnet, and the other methods have spin only where it found one. Free molecules and solids were relaxed in rev-vdW-DF2 too, in cells and meshes of their own, and each method has one cutoff for them and the slab. Atoms count as bonded within 1.22 times the sum of their covalent radii plus 0.1 Å, and hollows of different stacking aren't told apart. Wavenumbers are with the slab held still, so by the reduced mass the stretch of a bond to one of its atoms is too low, by up to about half where that atom is much the lighter.", "search": "The learned potential PET-MAD relaxed 40 starts, which were made by docking it at random sites. It then tried 16 changes to the lowest. Another learned potential relaxed 96 more starts. DFT relaxed 5 of the proposed structures.", "known_errors": ["Against 9 binding energies of H, O and small molecules on Ru, Rh and Ir, derived from measurements, the mean absolute error was 0.33 eV (29% of the mean size) in rev-vdW-DF2, 0.49 (43%) in r²SCAN+rVV10, 0.33 (29%) in optB88-vdW and 0.29 (25%) in RPBE. In rev-vdW-DF2, all of them were too strong. RPBE's error is mostly that of NH₃ and two alkanes, which it binds too weakly or not at all. In rev-vdW-DF2, 7 differences between them of over 0.2 eV (0.61 on average) were 25% off, and 100% had the right sign. So rev-vdW-DF2 missed our pass mark (0.2 eV and 25%, with differences under 50% off and 85% right in sign). Trends between faces are barely tested. No measured case had a halogen, a precursor or a large ligand, or was on Mo or a compound.", "A random 75 early fragments were searched again, about three times as hard and from another seed. In rev-vdW-DF2 that found a state over 0.1 eV lower (3% of a mean formation energy) in 6 of them, by at most 0.8 eV. The larger ones among them had had about 50 to 65 starts on PET-MAD, where later ones have 112."], "adsorption_energy_eV": {"reaction": "CH3Cl(g) → CH3Cl*", "rev-vdW-DF2": -0.47, "r²SCAN+rVV10": -0.48, "optB88-vdW": -0.5, "RPBE": 0.1, "range": "0.60 eV, 155% of their mean size (0.03 eV without RPBE)", "signs": "differ, but only by RPBE's"}, "formation_energy_eV": {"reaction": "CH4(g) + HCl(g) → CH3Cl* + H2(g)", "rev-vdW-DF2": 0.38, "r²SCAN+rVV10": 0.46, "optB88-vdW": 0.33, "RPBE": 1.03, "range": "0.70 eV, 127% of their mean size (0.13 eV without RPBE)", "signs": "agree"}, "desorption": {"about": "Whole, by detailed balance with an ideal gas, assuming that every collision sticks with no barrier, on 15 sites a nm². It may react sooner. The adsorbate's atoms vibrate harmonically on a rigid slab, with imaginary modes and those under 50 cm⁻¹ raised to that, which understates the entropy of what is loosely bound.", "°C": [200, 300, 400], "rev-vdW-DF2_zero_point_change_on_adsorbing_eV": 0.02, "free_energy_of_adsorption_at_10_Pa_eV": {"rev-vdW-DF2": [0.65, 0.87, 1.08], "r²SCAN+rVV10": [0.64, 0.85, 1.07], "optB88-vdW": [0.62, 0.84, 1.06]}, "log10_rate_constant_per_s": {"rev-vdW-DF2": [11.0, 11.6, 12.1], "r²SCAN+rVV10": [10.8, 11.5, 12.0], "optB88-vdW": [10.7, 11.4, 11.9], "range": [0.3, 0.2, 0.2]}, "unbound_at_this_structure_or_too_weakly_bound_for_a_rate_in": ["RPBE"]}, "in_rev-vdW-DF2": {"bonded": "Cl to 1 Zr", "bonds_to_the_slab_Å": {"Cl5–Zr(s)": [2.78]}, "own_bonds_Å": {"C1–H2": 1.09, "C1–H3": 1.09, "C1–H4": 1.09, "C1–Cl5": 1.83}, "bader_charge_e": -0.08, "bader_charges_e": {"C1": 0.08, "H2": 0.06, "H3": 0.05, "H4": 0.06, "Cl5": -0.33}, "work_function_eV": {"clean": 4.95, "with_it": 4.16}, "d_band_centre_of_the_bonded_atoms_when_clean_eV": 1.3, "largest_move_of_a_slab_atom_Å": 0.14, "wavenumbers_cm-1": "55 70 91 120 134 191 590 959 963 1284 1404 1409 2965 3068 3089", "poses_and_their_eV_above_it_on_the_structures_mesh": [["Cl to 1 Zr", 0.0], ["Cl to 1 Zr", 0.02], ["no bond to the slab", 0.21]], "structure_Å": "C1 0.00 0.00 2.93; H2 0.01 1.08 2.73; H3 0.36 -0.23 3.94; H4 -0.99 -0.43 2.74; Cl5 1.18 -0.79 1.78; Zr(s) 0.65 -0.44 -0.93"}, "run_times": ["a search for a fragment's poses with the learned potential PET-MAD (59 atoms): 134 s on 16 vCPUs (Intel Xeon).", "relaxations with a learned potential, and not DFT (59 atoms): 18 s on one shared H100.", "rev-vdW-DF2 relaxation of a slab, 6 runs (54 to 59 atoms): 18 to 435 s each on 16 vCPUs (AMD EPYC, Intel Xeon).", "rev-vdW-DF2 single point on a slab, with a search for lower electronic states, 3 runs (54 to 59 atoms): 11 to 315 s each on 16 vCPUs (AMD EPYC, Intel Xeon).", "r²SCAN+rVV10 single point on a slab, with a search for lower electronic states, 2 runs (54 to 59 atoms): 105 to 180 s each on 16 vCPUs (Intel Xeon).", "optB88-vdW single point on a slab, with a search for lower electronic states, 2 runs (54 to 59 atoms): 50 to 53 s each on 16 vCPUs (Intel Xeon).", "RPBE single point on a slab, with a search for lower electronic states, 2 runs (54 to 59 atoms): 16 to 55 s each on 16 vCPUs (AMD EPYC, Intel Xeon).", "rev-vdW-DF2 force constants of an adsorbate by finite differences in the DFT code (59 atoms): 483 s on 16 vCPUs (Intel Xeon)."]}